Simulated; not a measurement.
{"formula": "ZrMn4P2", "space_group": "P4_2/mnm", "property": "magnetic ground state among collinear orders", "method": {"name": "r²SCAN", "program": "dft", "known_error": "On metals of V to Ni other than oxides and halides in our tests, it told rightly whether a magnet has a net moment or is an antiferromagnet in 82 of 96, made strong magnets' net moments 14% too large on average, and gave moments to 13 of 22 that have no magnetic order. Its competing phases and elements may have used any of our builds. Put on one zero, their energies agreed within 0.13 meV per atom in nine of ten, but about one magnetic run in fifty ended in another state."}, "notes": ["The moments are spins alone, and a site's is that within a sphere whose radius is about 0.4 of its atom's shortest bond.", "Plain r²SCAN's moments in the antiferromagnetic metals that we tested were about right where the measured ones are large, but 1 to 2 μB too high where those are about 2 μB or less. Plain r²SCAN also gives moments, small or large, to many metals that have no magnetic order."], "caution": "Some of these results are doubtful; see the notes after them.", "values": {"magnetic_order": "antiferromagnetic", "kind_of_order_is_decided_in_this_method": true, "net_moment_μB_per_formula_unit": 0.0, "site_moments_μB": {"Zr": [0.08, -0.08], "Mn": [2.45, -2.45]}, "list_of_orders": [{"order": "the ground state's order (spins opposed in none of the bridged Mn–Mn pairs at 2.52 Å, none of the other Mn–Mn pairs at 2.53 Å, all of the Mn–Mn pairs at 2.59 Å and none at 3.75 Å)", "energy_meV_per_magnetic_atom": -231}, {"order": "spins opposed in none of the bridged Mn–Mn pairs at 2.52 Å, all of the other Mn–Mn pairs at 2.53 Å, half of the Mn–Mn pairs at 2.59 Å and none at 3.75 Å", "energy_meV_per_magnetic_atom": -192}, {"order": "spins opposed in none of the bridged Mn–Mn pairs at 2.52 Å, all of the other Mn–Mn pairs at 2.53 Å, half of the Mn–Mn pairs at 2.59 Å and all at 3.75 Å", "energy_meV_per_magnetic_atom": -141}, {"order": "spins opposed in all of the bridged Mn–Mn pairs at 2.52 Å, none of the other Mn–Mn pairs at 2.53 Å, all of the Mn–Mn pairs at 2.59 Å and none at 3.75 Å", "energy_meV_per_magnetic_atom": -134}, {"order": "parallel spins", "energy_meV_per_magnetic_atom": 0}]}, "structure": {"cell": {"a": 7.019, "c": 3.748}, "sites": [["Zr", "2a", 0, 0, 0], ["Mn", "8i", 0.1564, 0.5899, 0], ["P", "4f", 0.2898, 0.2898, 0]], "relaxed_in": "r²SCAN", "starting_structure": "a calculated one, made by putting other elements into a structure from the Materials Project or the Crystallography Open Database and relaxing it with the learned potential PET-OMat"}, "ground_state": {"method": "r²SCAN", "program": "dft", "energy_above_hull_meV_per_atom": 39}, "notes_on_the_results": {"notes": ["By their coarse meshes of k-points, the list's energies can be several meV off.", "Spins are parallel out to 2.53 Å, and opposed in all of the Mn–Mn pairs at 2.59 Å and in none at 3.75 Å. The spins form alternating (001) layers, 1.9 Å apart.", "This is the lowest state found from 52 collinear starts. The list's distances and energies, per Mn, are from rougher runs with fewer k-points, on one structure close to the final one. With the two compared states relaxed and with the full k-points, this state lies 112 meV per Mn below parallel spins. The list leaves out further states, from −97 up."]}}